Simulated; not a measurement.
{"formula": "OsB2", "space_group": "Pmmn", "property": "the elastic constants, and the bulk, shear and Young's moduli", "method": {"name": "small strains, starting from the crystal as relaxed in PBE", "program": "our DFT code", "run_in": "PBE", "as_run": ["Our DFT code strained the relaxed crystal, in PBE."], "in_general": "The cell is strained slightly along each independent direction, its atoms are relaxed, and the elastic constants are read from the stresses, in the ground state's own method and magnetic order. The moduli are Hill's means for a dense polycrystal at 0 K. They say how a perfect crystal gives at first, and nothing of when it yields or breaks. Our DFT code, VASP or ABINIT gives the forces and stresses, and our own scripts fit the constants to them. Outside our DFT code they also relax the atoms, and they correct VASP's stress for its cutoff."}, "notes": ["Our DFT code strained the relaxed crystal, in PBE."], "values": {"bulk_modulus_in_GPa": 312, "shear_modulus_in_GPa": 170, "Young's_modulus_in_GPa": 431}, "structure": {"origin_choice": 2, "cell": {"a": 2.885, "b": 4.695, "c": 4.09}, "sites": [["Os", "2a", 0.25, 0.25, 0.1548], ["B", "4e", 0.25, 0.056, 0.6377]], "relaxed_in": "PBE", "starting_structure": "a measured one from the Crystallography Open Database"}, "notes_on_the_results": {"notes": ["Elastic constants in GPa (atoms relaxed under strains of about 2%, x along a and y in the plane of a and b): C₁₁ = 539, C₁₂ = 177, C₁₃ = 125, C₂₂ = 567, C₂₃ = 184, C₃₃ = 756, C₄₄ = 194, C₅₅ = 78.0, C₆₆ = 192.", "A polycrystal, by Hill's mean: bulk modulus 312 GPa, shear modulus 170 GPa, Young's modulus 431 GPa, Poisson's ratio 0.27."]}, "run_times": {"this_calculation": ["Our DFT code, PBE relaxation in a fixed cell for the elastic constants, 6 runs (6 atoms, 5,865 k-points): from 20 s to 61 s (both of those: 5 steps) on 16 vCPUs, summing to 3.4 min."]}}